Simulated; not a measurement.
{"formula": "C19H11Cl2N3O2S", "space_group": "P-1", "property": "relaxed structure and formation energy", "method": {"name": "r²SCAN+rVV10", "program": "dft", "known_error": "On molecular and organic crystals with hydrogen in our tests, none with a Hubbard U, it put 14 formation energies 0.1 eV per atom below their measured enthalpies, and made volumes 5% too small, on average. Its competing phases and elements may have used any of our builds. Put on one zero, their energies agreed within 0.13 meV per atom in nine of ten, but about one magnetic run in fifty ended in another state."}, "notes": ["The hull is built from a list of measured and predicted phases of these elements, in the same method. Most of those were relaxed by a learned potential and then loosely by DFT, which in a few left the potential's cell as it was.", "The formation energy leaves out zero-point energy, which matters with so much hydrogen, and in our tests those of compounds rich in N–H bonds lay 0.06 to 0.19 eV per atom below their measured enthalpies.", "The cohesive energy is relative to free atoms, and not to free molecules.", "An organic compound can lie far above the hull and still keep, since its bonds change only over high barriers.", "The groups are judged by their atoms' distances, and leave out bonds to metals.", "A label such as C1 counts that element's sites, in the structure's order.", "The formation energy is relative to graphite, H₂ molecules, O₂ molecules, N₂ molecules, orthorhombic S₈ and Cl₂ molecules.", "Our list of phases has no other structure of this formula, so none was compared.", "In a crystal of molecules, the gap in r²SCAN+rVV10 was typically 35 to 45% narrower than by G₀W₀ in our tests."], "values": {"formation_energy_eV_per_atom": -0.084, "energy_above_hull_meV_per_atom": 304, "cohesive_energy_eV_per_atom": 5.29, "band_gap_eV": 2.23, "gap_is_direct": true, "least_direct_gap_eV": 2.23, "density_g_per_cm3": 1.65, "volume_Å3_per_atom": 11.01, "magnetic_order": "none", "covalent_groups_of_non_metals_per_formula_unit": {"C19H11Cl2N3O2S": 1}, "dimensions_of_bonding": 0, "is_polar": false, "nearest_neighbours_Å": {"H–N": 1.04, "C–H": 1.08, "C–O": 1.21, "C–N": 1.32, "C–C": 1.36, "C–Cl": 1.72, "C–S": 1.75}, "neighbours": {"C1 and C10": "3 C at 1.39 to 1.46 Å", "C2, C6, C9, C11, C13, C14, C15, C16 and C19": "1 H at 1.08 to 1.09 Å and 2 C at 1.36 to 1.42 Å (C–C–C 119 to 129°)", "C3": "1 O at 1.23 Å, 1 N at 1.37 Å and 1 C at 1.47 Å", "C4": "2 C at 1.36 and 1.47 Å (122° apart) and 1 S at 1.75 Å", "C5 and C8": "1 N at 1.32 to 1.42 Å and 2 C at 1.39 to 1.46 Å", "C7": "1 H at 1.08 Å, 1 N at 1.35 Å and 1 C at 1.39 Å (N–C–C 107°)", "C12": "1 O at 1.21 Å, 1 N at 1.37 Å (O–C–N 126°) and 1 S at 1.79 Å", "C17 and C18": "2 C at 1.39 to 1.40 Å (120° apart) and 1 Cl at 1.72 to 1.73 Å", "H1, H2, H4, H5, H6, H7, H8, H9, H10 and H11": "1 C at 1.08 to 1.09 Å", "H3": "1 N at 1.04 Å, facing 1 O at 1.75 Å (N–H···O 174°)", "O1 and O2": "1 C at 1.21 to 1.23 Å", "N1": "1 C at 1.32 Å and 1 N at 1.36 Å (C–N–N 105°)", "N2": "2 C at 1.35 and 1.42 Å and 1 N at 1.36 Å", "N3": "1 H at 1.04 Å and 2 C at 1.37 Å (C–N–C 118°)", "S": "2 C at 1.75 and 1.79 Å (91° apart)", "Cl1 and Cl2": "1 C at 1.72 to 1.73 Å"}, "lowest_mixture_of_other_formulas": [{"formula": "C", "share_of_atoms": 0.474}, {"formula": "NH4Cl", "space_group": "P-43m", "share_of_atoms": 0.316, "formation_energy_eV_per_atom": -0.706, "structure_is_from": "the Materials Project"}, {"formula": "NH4HCO3", "space_group": "Pccn", "share_of_atoms": 0.132, "formation_energy_eV_per_atom": -0.965, "structure_is_from": "the Materials Project"}, {"formula": "C3H3O3N3", "space_group": "C2/c", "share_of_atoms": 0.053, "formation_energy_eV_per_atom": -0.711, "structure_is_from": "the Materials Project"}, {"formula": "S", "share_of_atoms": 0.026}], "energy_above_that_mixture_meV_per_atom": 304}, "structure": {"cell": {"a": 8.43, "b": 10.576, "c": 10.457, "alpha": 102.18, "beta": 89.04, "gamma": 112.96}, "sites": [["C", "2i", 0.0174, 0.473, 0.2924], ["C", "2i", 0.0155, 0.6549, 0.6676], ["C", "2i", 0.0286, 0.1797, 0.4488], ["C", "2i", 0.0839, 0.317, 0.4137], ["C", "2i", 0.0969, 0.5038, 0.7911], ["C", "2i", 0.1371, 0.917, 0.2331], ["C", "2i", 0.1522, 0.6051, 0.3313], ["C", "2i", 0.2121, 0.8395, 0.2832], ["C", "2i", 0.2346, 0.0582, 0.2371], ["C", "2i", 0.2568, 0.6073, 0.865], ["C", "2i", 0.2607, 0.7347, 0.9401], ["C", "2i", 0.3009, 0.296, 0.5637], ["C", "2i", 0.3822, 0.9018, 0.3369], ["C", "2i", 0.4042, 0.1225, 0.292], ["C", "2i", 0.405, 0.5787, 0.8642], ["C", "2i", 0.4095, 0.8309, 0.0145], ["C", "2i", 0.4428, 0.1975, 0.9863], ["C", "2i", 0.4449, 0.3235, 0.0632], ["C", "2i", 0.477, 0.0437, 0.3416], ["H", "2i", 0.0058, 0.8655, 0.19], ["H", "2i", 0.1375, 0.7422, 0.7049], ["H", "2i", 0.1398, 0.0859, 0.5597], ["H", "2i", 0.1456, 0.7573, 0.9443], ["H", "2i", 0.1772, 0.1182, 0.1964], ["H", "2i", 0.2697, 0.64, 0.3922], ["H", "2i", 0.4053, 0.4809, 0.8063], ["H", "2i", 0.4122, 0.9286, 0.0743], ["H", "2i", 0.3898, 0.9097, 0.6186], ["H", "2i", 0.4439, 0.8407, 0.3701], ["H", "2i", 0.4796, 0.2329, 0.2944], ["O", "2i", 0.1085, 0.9215, 0.5898], ["O", "2i", 0.4242, 0.3102, 0.6315], ["N", "2i", 0.0389, 0.3703, 0.7992], ["N", "2i", 0.1136, 0.6945, 0.2756], ["N", "2i", 0.1516, 0.1775, 0.5317], ["S", "2i", 0.2885, 0.4295, 0.4886], ["Cl", "2i", 0.2602, 0.0754, 0.8922], ["Cl", "2i", 0.2611, 0.3586, 0.0726]], "relaxed_in": "r²SCAN+rVV10", "before_relaxation": {"source": "a measured one from the Crystallography Open Database", "space_group": "P-1", "cell": {"a": 8.509, "b": 10.555, "c": 10.929, "alpha": 101.83, "beta": 90.56, "gamma": 111.88}, "sites": [["C", "2i", 0.0132, 0.4729, 0.2934], ["C", "2i", 0.0191, 0.6559, 0.6663], ["C", "2i", 0.0281, 0.1802, 0.4472], ["C", "2i", 0.0796, 0.317, 0.4119], ["C", "2i", 0.0979, 0.5037, 0.7895], ["C", "2i", 0.1371, 0.9152, 0.2316], ["C", "2i", 0.1457, 0.603, 0.3315], ["C", "2i", 0.2096, 0.8371, 0.2816], ["C", "2i", 0.2341, 0.0543, 0.2354], ["C", "2i", 0.2569, 0.6055, 0.8629], ["C", "2i", 0.2612, 0.7297, 0.9382], ["C", "2i", 0.2983, 0.2965, 0.5571], ["C", "2i", 0.3756, 0.8962, 0.334], ["C", "2i", 0.3989, 0.1153, 0.289], ["C", "2i", 0.4033, 0.5768, 0.8598], ["C", "2i", 0.4071, 0.8225, 0.011], ["C", "2i", 0.4468, 0.2062, 0.9914], ["C", "2i", 0.449, 0.3287, 0.0677], ["C", "2i", 0.4698, 0.0365, 0.3384], ["H", "2i", 0.0249, 0.8748, 0.1961], ["H", "2i", 0.1216, 0.7292, 0.6991], ["H", "2i", 0.1383, 0.1069, 0.5576], ["H", "2i", 0.1642, 0.7506, 0.9394], ["H", "2i", 0.187, 0.1073, 0.201], ["H", "2i", 0.2412, 0.6246, 0.3861], ["H", "2i", 0.4025, 0.4942, 0.8091], ["H", "2i", 0.4077, 0.9049, 0.062], ["H", "2i", 0.4185, 0.9224, 0.6251], ["H", "2i", 0.4241, 0.8427, 0.3661], ["H", "2i", 0.4625, 0.2094, 0.2921], ["O", "2i", 0.1061, 0.9189, 0.5886], ["O", "2i", 0.4213, 0.3105, 0.6223], ["N", "2i", 0.0395, 0.3711, 0.7996], ["N", "2i", 0.1098, 0.6919, 0.2744], ["N", "2i", 0.152, 0.1789, 0.5273], ["S", "2i", 0.2831, 0.4278, 0.4844], ["Cl", "2i", 0.2662, 0.0877, 0.8988], ["Cl", "2i", 0.2669, 0.3661, 0.0781]]}}, "measured": ["Measured at an unlisted temperature: a = 8.509 Å, b = 10.555 Å, c = 10.929 Å, α = 101.83°, β = 90.56° and γ = 111.88° (Viveka et al., RSC Advances, 2015; COD 7235973). The relaxed volume is 5.7% smaller. In the measured cell, the relaxed fractional coordinates put every atom but H within 0.13 Å of its measured place, and every H within 0.25 Å. A measured place of H is often rough, above all where it was found with X-rays, which hardly see H and put it too near the atom that it is bonded to."], "notes_on_the_results": {"notes": ["DFT reaches this structure both by itself and after a learned potential has taken the relaxation's first steps. No distortion of lower symmetry was looked for, except any that an order of spins or orbitals brings, so the crystal may be unstable against one.", "Its volume ends 6% smaller than in the measured structure from which it began. The calculation leaves out thermal and zero-point expansion.", "The strongest bonds, judged by their lengths, form separate C₁₉H₁₁O₂N₃SCl₂ groups, and the shortest contact between those is H–O at 1.75 Å. Between atoms other than H it is O–N at 2.78 Å.", "No moments survive from a start with parallel spins.", "The band gap is direct, at the zone-boundary point k = (0, 0.5, 0). The conduction bands are as low at a point near k = (−0.07, 0.33, 0.4), to within 0.01 eV. Here k is in the reciprocal axes of the conventional cell."]}, "run_times": {"relaxation_and_ground_state": ["The learned potential PET-MAD, first guess at the structure, which DFT may not use (76 atoms): 96 s on 4 vCPUs (AMD EPYC).", "r²SCAN+rVV10 single point, 2 runs (76 atoms, 12 k-points, spin-polarised): 25 to 28 s each on 16 vCPUs (Intel Xeon).", "r²SCAN+rVV10 relaxation, 4 runs (76 atoms): from 18 s (18 k-points, 2 steps) to 45 s (12 k-points, 14 steps) on 16 vCPUs, summing to 2.0 min.", "r²SCAN+rVV10 single point with band energies, 3 runs (76 atoms, 18 k-points): from 18 s (bands at 15 k-points) to 74 s (bands at 96 k-points) on 16 vCPUs (Intel Xeon), summing to 2.4 min.", "Together these used 91 vCPU-minutes."]}}